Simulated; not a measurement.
{"formula": "Na3Cr3SnS8", "space_group": "R-3m", "property": "Mössbauer parameters", "of": {"nucleus": "119Sn"}, "method": {"name": "r²SCAN", "program": "dft", "known_error": "In our tests its isomer shifts missed 27 measured ones by 0.12 mm/s on average, and its splittings were typically a quarter off, and too large for tin(II)."}, "notes": ["The parameters are for atoms at rest. Velocities are for the γ ray of 23.87 keV. The splitting has the sign of eQVzz, for the excited level's tabulated quadrupole moment Q of −132 mb (Stone, IAEA, INDC(NDS)-0833, 2021).", "The hyperfine field rests on the calculated magnetic order, leaves out its orbital and dipolar parts, and isn't given as a value. At Sb in Pd₂MnSb it was 15% too large (Phys. Rev. C 13, OSTI 7362589).", "The isomer shift is against CaSnO₃ or SnO₂, from the density at the nucleus by a straight line that is fitted to the measured shifts of 27 sites. How well it ranks similar crystals hasn't been tested.", "Spin–orbit coupling is left out, which can move the gradients at and beside Sn. In our tests it moved some heavy elements' by next to nothing, and Bi's in Bi₂Se₃ by over half.", "The gradients are those of the magnetic state, whose order, uneven filling of the orbitals or slight distortion can give a site a gradient or an asymmetry that the structure's symmetry forbids.", "The remaining notes are on the crystal's structure and ground state.", "r²SCAN can choose the wrong magnetic order, or give one to a crystal that really has none."], "caution": "The crystal's structure or ground state is in some doubt; see the notes after the results.", "values": {"sites": {"Sn": {"isomer_shift_mm_per_s": 1.18, "quadrupole_splitting_mm_per_s": -0.08, "Vzz_1e21_V_per_m2": 0.9, "asymmetry": 0.36, "Vzz_axis": "at 55° to its shortest bond (to S)", "contact_hyperfine_field_T": null}}}, "structure": {"cell": {"a": 7.158, "c": 19.733}, "sites": [["Na", "9d", 0.5, 0, 0.5], ["Cr", "9e", 0.5, 0, 0], ["Sn", "3a", 0, 0, 0], ["S", "6c", 0, 0, 0.267], ["S", "18h", 0.1596, 0.8404, 0.5978]], "relaxed_in": "r²SCAN", "starting_structure": "a calculated one from the Alexandria database"}, "ground_state": {"method": "r²SCAN", "program": "dft", "energy_above_hull_meV_per_atom": 3, "magnetic_order": "antiferromagnetic"}, "notes_on_the_results": {"notes": ["At Sn the calculation gives a contact hyperfine field of size 20.1 T.", "By Löwdin's projections, Sn's valence shell holds 1.17 s and 2.02 p electrons, of which the p orbital along the axis of Vzz holds 0.68 electrons, and the two across it 0.67 each on average. These counts move charge from anions to cations, so they compare only between sites with like neighbours, and to about 0.03 electron. In our tests an imbalance of under 0.2 electron followed the gradient poorly. In a few test crystals an s electron was worth about +3.6 mm/s of shift, and a p electron −0.4.", "The remaining notes are on the crystal's structure and ground state.", "In its magnetic order, a distortion shifts atoms by up to 0.02 Å, which is averaged out in the structure that is given.", "Without a U, the gap in r²SCAN of a compound with moments on an open d shell can be several times too narrow."]}, "run_times": {"this_property": ["r²SCAN single point with electric field gradients (30 atoms, 100 k-points, spin-polarised): 28 s on 16 vCPUs (AMD EPYC).", "r²SCAN single point (30 atoms, 100 k-points, spin-polarised): 2.1 min on 16 vCPUs (Intel Xeon).", "Together these used 41 vCPU-minutes."]}}